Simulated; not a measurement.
{"formula": "Nb3MnRu4", "space_group": "Pmmm", "property": "magnetic moments under pressure", "method": {"name": "r²SCAN, from cells of slightly less and more volume with the shape and atoms relaxed, at 0 K", "program": "dft", "known_error": "In our tests of r²SCAN on three strongly magnetic metals, the net moment's fall with pressure was within 12% of the measured one in two of them, but three times too small in YFe₂, and in 29 crystals whose d ln m/d ln V was 1 or more, another meta-GGA found no magnetic order in half, and typically differed by a factor of two in the rest."}, "notes": ["The remaining notes are on the crystal's structure and ground state.", "r²SCAN can give a metal moments that are too large, or that the real one lacks, and can choose the wrong order."], "structure": {"cell": {"a": 3.208, "b": 4.379, "c": 8.74}, "sites": [["Nb", "1a", 0, 0, 0], ["Nb", "2r", 0, 0.5, 0.2619], ["Mn", "1c", 0, 0, 0.5], ["Ru", "1f", 0.5, 0.5, 0], ["Ru", "1h", 0.5, 0.5, 0.5], ["Ru", "2s", 0.5, 0, 0.2465]], "relaxed_in": "r²SCAN", "starting_structure": "a calculated one from the Alexandria database"}, "values": {"log_moment_slope_with_log_volume": 0.85, "hydrostatic_bulk_modulus_GPa": 231}, "ground_state": {"method": "r²SCAN", "program": "dft", "energy_above_hull_meV_per_atom": 5, "magnetic_order": "ferrimagnetic"}, "notes_on_the_results": {"notes": ["With 2% less and more volume (steps of 0.02 in ln V), and the shape and atoms relaxed, in the same magnetic order, the pressure changes by +4.84 and −4.41 GPa, which is a bulk modulus of 231 GPa. Each 1% of volume changes a by 0.27%, b by 0.39% and c by 0.33%.", "The integral of the spin density's size, which is 0.71 μB per atom, changes by −1.67% when squeezed and by +1.73% when stretched, so d ln m/d ln V is 0.85. The net moment changes by −0.020 and +0.019 μB per formula unit."]}, "run_times": {"this_property": ["r²SCAN relaxation in a fixed cell, 6 runs (16 atoms, 352 k-points, spin-polarised): from 73 s (2 steps) to 1.9 min (3 steps) on 16 vCPUs, summing to 9.7 min."]}}